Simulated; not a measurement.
{"formula": "Cd3GeO5", "space_group": "P4/nmm", "property": "orbital make-up of the electronic states", "method": {"name": "r²SCAN, with Löwdin's projections of the states", "program": "our DFT code", "known_error": "In our tests on 61 crystals, our DFT code and VASP agreed within 0.05 eV on a centre and 1 point on a share nine times in ten, but another choice of orbitals often changes a share by 10 to 60% of itself, and typically moves a centre by 0.1 eV, or by 0.3 for an early metal's d and 0.7 for a metal's p."}, "notes": ["Our DFT code projects the states on free atoms' orbitals, made orthogonal by Löwdin's method, and our own script averages over energy, so counts and shares are approximate.", "A shell's centre is the mean energy of the middle 80% of its filled states, over all its element's atoms, and its marks are the means around their 10% and 90% points. Its count includes its share of the bonds, so a formally empty shell has one too.", "What a shell has below the lowest energy that is counted, as in the 2s bands of N, O and F, is left out, so its count can be short.", "In our tests against measurement (in arXiv:1505.05245 and arXiv:2007.11150), r²SCAN put the d states of Zn and Cd 1.6 to 3.2 eV too high.", "Energies are from the valence-band top, and states are counted down to −12 eV, or −17 for Cd 4d and Ge 4s. A shell may have gaps between its marks, so its centre is a mean and needn't be a level. Weight in a distant band can pull a mark far out, and the centre too.", "The shares of the highest filled and the lowest empty state are means over any states that are degenerate with them. Those within 0.3 eV can differ, since a flatter band nearby can outweigh that state.", "The remaining notes are on the crystal's structure and ground state.", "The gap of an oxide of Zn, Cd, In or tetravalent Sn in r²SCAN is often half the real one."], "caution": "Some of these results are doubtful; see the notes after them.", "values": {"filled_shells": {"Cd 4d": {"electrons_per_atom": 9.9, "centre_eV": -6.5, "lower_mark_eV": -7.0, "upper_mark_eV": -4.9}, "Ge 4s": {"electrons_per_atom": 0.5, "centre_eV": -7.34, "lower_mark_eV": -8.2, "upper_mark_eV": -4.4}, "Ge 4p": {"electrons_per_atom": 1.0, "centre_eV": -4.35, "lower_mark_eV": -6.9, "upper_mark_eV": -2.4}, "O 2p": {"electrons_per_atom": 5.2, "centre_eV": -2.52, "lower_mark_eV": -6.2, "upper_mark_eV": -0.5}}, "shares_within_0.3_eV_of_the_valence_band_top_percent": {"O 2p": 88, "Cd 4d": 8, "the rest": 4}, "shares_within_0.3_eV_of_the_conduction_band_bottom_percent": {"O 2p": 8, "Ge 4s": 7, "Cd 4d": 1, "the rest": 84}, "shares_of_the_highest_filled_state_percent": {"O 2p": 88, "Cd 4d": 9, "the rest": 3}, "shares_of_the_lowest_empty_state_percent": {"Ge 4s": 8, "O 2p": 1, "the rest": 90}}, "structure": {"origin_choice": 2, "cell": {"a": 6.916, "c": 5.127}, "sites": [["Cd", "2c", 0.25, 0.25, 0.4647], ["Cd", "4d", 0, 0, 0], ["Ge", "2b", 0.75, 0.25, 0.5], ["O", "2c", 0.25, 0.25, 0.881], ["O", "8i", 0.25, 0.5519, 0.2871]], "relaxed_in": "r²SCAN", "starting_structure": "a guess, made by putting other elements into another crystal's structure, and relaxing or resizing it with learned potentials"}, "ground_state": {"method": "r²SCAN", "program": "our DFT code", "energy_above_hull_meV_per_atom": 22, "magnetic_order": "none"}, "notes_on_the_results": {"notes": ["The rest of the states lies in shells that aren't named, such as most elements' outer s, or in no orbital, as between the atoms. At the conduction-band bottom it is so large that the named shells are a poor description. Most metals' empty p shells aren't projected on, so their neighbours' counts and shares take in part of that weight."]}, "run_times": {"this_property": ["Our DFT code, r²SCAN single point with density of states (18 atoms, 80 k-points, 704-point k-mesh for the density of states): 10 s on 16 vCPUs (AMD EPYC)."]}}